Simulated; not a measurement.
{"formula": "Ca3Pd2Pt", "space_group": "P4/mmm", "property": "Bader charges", "method": {"name": "r²SCAN, with Bader's analysis of the density", "program": "our DFT code", "known_error": "In our tests on over 100 crystals, our DFT code's and VASP's mean charges of an element differed by 0.01 e in the median, and by about 0.3 e at most, in perchlorates, where our DFT code's match a calculation with all the electrons."}, "notes": ["A Bader charge is not an oxidation state: in a salt it's usually smaller, and in an alloy it also counts how the atoms share the space.", "Our own script averages the atoms' charges, and gives any maximum of the density on a bond between two like atoms of a non-metal or metalloid to those atoms.", "Electrons between the atoms, as in an electride, count as an atom's unless the density has a maximum there.", "The values leave out spin–orbit coupling."], "caution": "The crystal's structure or ground state is in some doubt; see the notes after the results.", "values": {"mean_charges_e": {"Ca": 1.35, "Pd": -1.27, "Pt": -1.5}, "mean_basin_volumes_Å3": {"Ca": 13.1, "Pd": 29.1, "Pt": 30.0}}, "structure": {"cell": {"a": 3.491, "c": 10.478}, "sites": [["Ca", "1a", 0, 0, 0], ["Ca", "2g", 0, 0, 0.3382], ["Pd", "2h", 0.5, 0.5, 0.1673], ["Pt", "1d", 0.5, 0.5, 0.5]], "relaxed_in": "r²SCAN", "starting_structure": "a calculated one from the Alexandria database"}, "ground_state": {"method": "r²SCAN", "program": "our DFT code", "energy_above_hull_meV_per_atom": 26, "magnetic_order": "none"}, "notes_on_the_results": {"notes": ["The remaining notes are on the crystal's structure and ground state.", "Another structure of this formula, one from Alexandria in space group Cmmm, lies 5 meV per atom below the crystal."]}, "run_times": {"this_property": ["Our DFT code, r²SCAN single point with Bader charges (6 atoms, 726 k-points): 14 s on 4 vCPUs (AMD EPYC)."]}}